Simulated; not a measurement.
{"formula": "SrCaV2O6", "space_group": "Pmc2_1", "property": "infrared spectrum", "method": {"name": "PBEsol+U (U = 2.4 eV on V), from the harmonic vibrations at Γ and the Born charges", "program": "dft", "known_error": "In our tests of r²SCAN on 200 measured infrared and Raman lines of 41 crystals, half of the frequencies were within 1.6% and nine in ten within 7%, soft ones worst, but no intensity was compared with a measurement; none of those tests was on a magnet or was in PBEsol+U."}, "notes": ["By symmetry, the optical modes are 13A2, seen in Raman spectra alone; and 16A1 + 12B1 + 16B2, seen in both Raman and infrared spectra.", "Only a few kinds of bond are examined in naming a mode's motion, so it may also stretch others.", "The lines are at their harmonic, transverse frequencies. Stability away from Γ wasn't calculated. Intensities are areas, averaged over directions and for a mole of the formula as it's written. A relative one has the largest as 100, and is null where symmetry forbids the line. Brackets give the direction of the field that is absorbed. Only the main shares of the kinetic energy are given.", "The remaining notes are on the crystal's structure and ground state.", "r²SCAN+U can choose the wrong magnetic order, or give one to a crystal that really has none.", "A U can give moments to a compound with one d electron that really has none, as it does the metal SrVO₃, and VO₂, whose ions really pair."], "caution": "Some of these results are doubtful; see the notes after them.", "structure": {"cell": {"a": 7.793, "b": 5.37, "c": 5.335}, "sites": [["Sr", "2a", 0, 0.2481, 0], ["Ca", "2b", 0.5, 0.2476, 0.034], ["V", "4c", 0.2547, 0.2485, 0.5128], ["O", "2a", 0, 0.2844, 0.5135], ["O", "2b", 0.5, 0.1979, 0.5042], ["O", "4c", 0.2359, 0.0359, 0.2421], ["O", "4c", 0.2786, 0.4639, 0.7803]], "relaxed_in": "r²SCAN+U (U = 1 eV on V)", "starting_structure": "a calculated one from the Alexandria database"}, "values": {"infrared_active_lines": 44, "strongest_line_cm-1": null}, "ground_state": {"method": "r²SCAN+U", "program": "dft", "energy_above_hull_meV_per_atom": 30, "magnetic_order": "antiferromagnetic"}, "notes_on_the_results": {"notes": ["In r²SCAN+U the gap is under 0.3 eV, so the crystal was relaxed again in PBEsol+U, with a U of 2.4 eV on V. These results are for that crystal, and the structure that is given is the one from which it began. The new cell is 1.3% smaller, and its gap on the k-mesh is 0.23 eV. In PBEsol+U the gap is only 0.20 eV, under the 0.3 eV that we ask of an infrared spectrum. So the spectrum's numbers are only as calculated, and none but the number of lines counts as a value.", "The second strongest line, at 234 cm⁻¹, is 95% as strong as the strongest, so a small error could make them change places.", "The Born charges, as means over directions and each element's atoms, are 2.60 for Sr, 2.57 for Ca, 6.50 for V and −3.03 for O. A line's dipole needn't follow from the mean Born charges, since their principal values run from 5.06 to 8.33 for V and from −5.74 to −1.47 for O."]}, "run_times": {"this_property": ["PBEsol+U single point, 4 runs (20 atoms, spin-polarised): from 8 s (24 k-points, light settings) to 15 s (36 k-points) on 4 vCPUs (AMD EPYC), summing to 46 s.", "PBEsol+U single point, 2 runs (20 atoms, spin-polarised): 15 s (200 k-points) and 25 s (192 k-points) on 16 vCPUs.", "PBEsol+U search for the lowest filling of the orbitals, 2 runs (20 atoms, 18 k-points, spin-polarised, light settings): 8 to 51 s each on 4 vCPUs (AMD EPYC).", "PBEsol+U relaxation (20 atoms, 90 k-points, spin-polarised, 7 steps): 43 s on 16 vCPUs (Intel Xeon).", "PBEsol+U single point with band energies, 3 runs (20 atoms, 200 k-points, spin-polarised): from 18 s (bands at 35 k-points) to 48 s (bands at 182 k-points) on 16 vCPUs, summing to 98 s.", "PBEsol+U DFPT Γ-point phonons, permittivity and Born charges with their ground state (20 atoms, 200 k-points, further k-points of its own for the field's response, spin-polarised): 15 min on 16 vCPUs (Intel Xeon).", "Together these used 5.0 vCPU-hours."]}}